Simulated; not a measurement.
{"formula": "MnSbSe4", "space_group": "P2/m", "property": "magnetocrystalline anisotropy and orbital moments", "method": {"name": "r²SCAN with spin–orbit coupling, in the projected form, by second variation, summed by tetrahedra", "program": "dft", "known_error": "On 20 ferromagnetic metals in our tests, given their measured structures and orders, it had the measured easy direction for 16 and the anisotropy constant within a factor of two for 10, but another order can reverse its sign. r²SCAN has no unique form for spins that can tilt. On 60 random magnets with small cells, in the DFT code but with smearing, older PAW data and coarser k-meshes, the spin–orbit part in its multicollinear form, which we trust less, differed from the projected form's by a median of 21%, and had the other sign for 6. In the projected form, second variation came within 10% of self-consistent runs for 56 of the 58 of those that had both."}, "notes": ["The anisotropy field is 2K/M, the magnetic hardness is √(K/μ₀M²), and the bound on the energy product is for a coercivity as large as that field.", "The anisotropy is for 0 K, and includes the dipolar energy. We haven't tested the orbital moments against measurements.", "An element's sites are numbered as they come in the structure.", "The remaining notes are on the crystal's structure and ground state.", "Without a U, r²SCAN+rVV10 can turn an insulating sulfide or selenide with moments into a metal, as r²SCAN did GaV₄S₈ in our tests, though most such metals had no gap in HSE06 either.", "r²SCAN+rVV10 can give a metal moments that are too large, or that the real one lacks, and can choose the wrong order."], "structure": {"cell": {"a": 5.903, "b": 3.71, "c": 6.495, "beta": 91.31}, "sites": [["Mn", "1a", 0, 0, 0], ["Sb", "1f", 0, 0.5, 0.5], ["Se", "2m", 0.262, 0, 0.3093], ["Se", "2n", 0.2426, 0.5, 0.8593]], "relaxed_in": "r²SCAN+rVV10", "starting_structure": "a calculated one from the Alexandria database"}, "values": {"anisotropy_constant_MJ_per_m3": 0.51, "anisotropy_energy_meV_per_magnetic_atom": 0.46, "easy_axis": "[0.61 0 1]", "hard_axis": "b", "direction_is_clear_of_the_k_point_error": true, "anisotropy_field_T": 5.8, "magnetic_hardness_parameter": 3.64, "bound_on_the_energy_product_kJ_per_m3": 10, "spin_magnetisation_T": 0.22, "orbital_moments_μB": {"spins along [0.61 0 1]": {"Mn": 0.025, "Se1": 0.005, "Se2": 0.015}, "spins along [2 0 −1]": {"Mn": 0.036, "Se1": 0.011, "Se2": 0.01}}}, "ground_state": {"method": "r²SCAN+rVV10", "program": "dft", "energy_above_hull_meV_per_atom": 37, "magnetic_order": "ferromagnetic"}, "notes_on_the_results": {"notes": ["Spin–orbit coupling is added to the collinear state by second variation. In r²SCAN the spin moments within atomic spheres are Mn 3.30, Se1 −0.11, Se2 −0.15 μB.", "The easiest direction is [0.61 0 1]. Spins along [2 0 −1] cost 0.46 meV per magnetic atom more, and along b, the hardest, 0.73. The barrier between the first two is K = 0.51 MJ/m³, to within about 0.04 from the k-points and how they are summed.", "In meV per magnetic atom, the energy along [2 0 −1] less that along [0.61 0 1] is made of +0.48 from spin–orbit coupling in second variation with smearing, −0.02 from removing the smearing and +0.00 from the dipolar fields between the atoms (without a sample's shape). Half the change in each element's spin–orbit energy is Mn +0.19, Sb +0.07, Se +0.20. That splits what two elements cause together equally between them, and would add up to the first part if second order were exact.", "Orbital moments are means over a site's atoms, projected on orthogonalised (Löwdin) atomic orbitals, in second variation, and positive where parallel to the atom's spin.", "The dipolar part is summed over the spin density of the run without spin–orbit coupling. It leaves out each atom's field on itself, taking an atom to be all the points that lie nearest to it.", "In its projected form, r²SCAN sees the spin density only along the direction that is being tested, so a tilt of the spins away from that direction has no exchange field.", "The finest k-mesh has 2,400 points. The directions' energies are summed on it by tetrahedra, which have no smearing but converge more slowly with the k-mesh. The density, the spin and orbital moments and the elements' shares have a Gaussian smearing of 0.1 eV. The PAW data and the cutoff, of 528 eV, are the defaults of the DFT code."]}, "run_times": {"this_property": ["r²SCAN single point (6 atoms, 300 k-points, spin-polarised): 56 s on 4 vCPUs (Intel Xeon).", "NumPy and SciPy, dipolar sum over the spin density: 7 s on 4 vCPUs (Intel Xeon).", "r²SCAN single point with force-theorem magnetic anisotropy, continued from the converged state (6 atoms, 300 k-points, 2,400-point k-mesh for the non-self-consistent bands, spin-polarised): 8.7 min on 4 vCPUs (Intel Xeon).", "Together these used 39 vCPU-minutes."]}}